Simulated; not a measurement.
{"film": "amorphous Ga₂O₃", "defect": "an oxygen vacancy", "method": "Plane-wave PAW DFT in VASP 6.6.1, with the potentials In_d, Ga_d_GW, Zn, O and H, at 450 eV, in a periodic amorphous cell of about 72 metal atoms, made self-consistent at the one k-point (¼, ¼, ¼). Each run begins with a rough one in PBEsol, which in a charged cell gives a BRMIX warning, as it starts from neutral atoms. Every run is a single point at a structure that r²SCAN relaxed in our DFT code, in a cell that a learned potential had quenched. A defect's structure is a minimum from a search about one site. It needn't be the lowest there, nor its charge the stable one. The cell has one defect for about 100 O, and a uniform background cancels any charge. Its O are matched to the perfect film's by the least movement, which also names any vacant site, and a distance from the defect is from the nearest of that site and its H. The O K edge is the absorption of X-rays by one O's 1s electron, in the dipole approximation, as the mean of three polarisations. The cell is made self-consistent, without spin, with a whole 1s electron or half of one taken from that O and from the cell, in the meta-GGA r²SCAN or LAK. With that density held, the empty levels are found at four special k-points. A line's energy is its level, plus the cost in total energy of the whole hole in the same functional, plus one constant for each method, which puts crystalline ZnO's highest peak at 537.6 eV, the median of seven published spectra, which span 1.1 eV. Lines are Gaussians, 1 eV wide at half height, and there are no vibrations or excitations of a second electron. Everything is for 528 to 548 eV. The edge is where the cross-section first reaches 0.25 Mb, the mean energy is weighted by it, and a peak is a maximum that stands out by 3% of the highest. An initial-state shift is the depth of r²SCAN's 1s level with no hole, less the mean in the perfect cell. For that, the levels of the half of the atoms that lie furthest from the defect are aligned with the perfect cell's. The O is the hydroxyl's, or at a vacancy the one within 4 Å whose level the vacancy changes most, up or down. It's compared with the O at the same site of the perfect film. A film's spectrum would be the mean over all its O. The initial-state shifts aren't corrected for the charged defect's periodic images or background. In, Ga and Zn count as bonded to O within 2.65, 2.35 and 2.5 Å, and to H within 2.45, 2.2 and 2.25, and H to O within 1.3.", "film's_making": "The film is modelled by 8 cubic, periodic and stoichiometric cells of 180 atoms, with no surface and no hydrogen of their own. A learned potential cooled each from a melt, at 10 K/ps from 1,900 to 700 K, at no pressure. r²SCAN relaxed the cells to zero pressure, though a cube keeps a shear stress of about 1 GPa, and aged them: it put a vacancy (neutral, and +2) or a proton at each O, or a hydride beside each metal atom, relaxed, undid that and relaxed again, and kept any form that was over 0.04 eV lower with no O–O or metal–metal bond. A wider search can still find lower ones. A sputtered or ALD film isn't made so, and its structure may differ.", "known_errors": "At three sites in r²SCAN with a whole hole, a 3×3×3 mesh in place of the four k-points changed the cross-section by 1% on average, and moved the edge and peaks by at most 0.1 eV, though a faint peak can come or go. No larger cell was tried, and no second code has repeated a spectrum.", "lab_check": "Six measured peaks of crystalline β-Ga₂O₃, In₂O₃ and Mg(OH)₂ were compared with our nearest ones. On the scale that we had fixed beforehand, from the highest peaks of ZnO and MgO, r²SCAN's with a whole hole were 1.0 eV off on average, or 30% of the peaks' spacing, which misses our bar of 15%. That matched different peaks of MgO, so after seeing the spectra we set the scale here on ZnO alone. On it the miss is 0.5 eV (15%) with a whole hole in either functional, which is no fresh test. Half a hole does as well on the oxides, but gives no separate first peak in the hydroxide. The heights weren't checked, and we found no measured spectrum of a film like these or of a defect.", "series": "O K edges: oxygen vacancies in amorphous Ga₂O₃", "cell": {"name": "cell 5, site 136", "atoms_with_no_defect": "Ga72 O108", "side_Å": 12.87, "film's_density_g/cm³": 5.26}, "charge": "+2", "metals_about_the_vacant_site_in_the_perfect_film": "Ga3", "atoms_within_4_Å_of_the_defect_or_described_below,_by_their_numbers_in_this_cell,_xyz_in_Å": "the vacant site: 0.00 0.00 0.00; Ga 55: 0.70 -1.77 0.26; O 88: -1.25 -1.76 0.09; O 84: -1.58 1.71 -0.10; Ga 58: -0.93 1.49 1.61; O 172: 1.59 -0.89 1.69; O 98: 1.84 -1.26 -1.10; O 150: 0.85 2.00 1.58; O 138: -0.03 1.25 -2.38; Ga 36: 2.25 0.82 1.35; O 104: -1.45 -0.06 2.50; Ga 16: -0.54 2.67 -1.32; O 100: 2.84 1.29 -0.37; Ga 17: -2.27 -1.51 1.68; Ga 23: -3.13 0.84 -0.80; O 135: -2.64 -0.30 -2.19; O 102: -0.04 -1.55 -3.11; Ga 47: -1.17 0.04 -3.31; O 127: 0.79 -3.59 0.46; O 178: -3.69 -0.06 0.72; Ga 68: 3.55 -0.24 -1.28; Ga 8: 1.63 -2.25 -2.66; Ga 70: -2.17 -3.00 -1.06; O 74: 0.76 3.76 -0.65", "O": "atom 88", "is": "the most changed O within 4 Å", "neighbours_(and_how_many_O_each_metal_has)": "Ga at 1.91 Å (5 O), Ga at 1.92 Å (4 O), Ga at 1.96 Å (4 O)", "from_the_defect_Å": 2.16, "in_the_perfect_film": "Ga at 1.81 Å (4 O), Ga at 1.83 Å (4 O)", "moved_from_there_Å": 0.38, "initial-state_shift_in_r²SCAN_eV": 0.88, "of_which_the_change_from_the_perfect_film_eV": 1.33, "absorption_in_the_perfect_film": {"cross-section_in_Mb_at_every_0.5_eV_from_528_eV": {"r²SCAN, whole hole": "0.00 0.00 0.00 0.00 0.00 0.00 0.01 0.04 0.11 0.26 0.53 0.85 1.15 1.33 1.14 0.88 0.77 0.77 0.81 0.76 0.72 0.67 0.61 0.62 0.65 0.59 0.50 0.42 0.36 0.31 0.28 0.27 0.27 0.27 0.30 0.34 0.38 0.40 0.36 0.32 0.34", "r²SCAN, half a hole": "0.00 0.00 0.00 0.00 0.00 0.00 0.02 0.06 0.12 0.25 0.41 0.58 0.84 1.10 1.20 1.10 0.97 0.97 0.99 0.97 0.94 0.85 0.81 0.85 0.89 0.80 0.69 0.58 0.49 0.42 0.36 0.33 0.32 0.33 0.35 0.39 0.43 0.41 0.37 0.37 0.40", "LAK, whole hole": "0.00 0.00 0.00 0.00 0.00 0.00 0.01 0.05 0.12 0.27 0.53 0.84 1.14 1.29 1.08 0.84 0.76 0.77 0.77 0.73 0.69 0.64 0.57 0.59 0.63 0.59 0.50 0.43 0.36 0.31 0.28 0.26 0.26 0.26 0.29 0.33 0.37 0.39 0.35 0.32 0.33"}, "peaks_in_eV_(and_Mb)": {"r²SCAN, whole hole": "534.5 (1.33), 537.0 (0.81), 539.9 (0.65), 546.4 (0.40)", "r²SCAN, half a hole": "535.0 (1.20), 539.9 (0.89), 546.1 (0.43)", "LAK, whole hole": "534.4 (1.29), 540.0 (0.63), 546.4 (0.39)"}, "edge_eV": {"r²SCAN, whole hole": 532.48, "r²SCAN, half a hole": 532.51, "LAK, whole hole": 532.46}, "mean_energy_eV": {"r²SCAN, whole hole": 538.45, "r²SCAN, half a hole": 538.84, "LAK, whole hole": 538.44}}, "absorption_with_the_defect": {"cross-section_in_Mb_at_every_0.5_eV_from_528_eV": {"r²SCAN, whole hole": "0.00 0.00 0.00 0.00 0.00 0.00 0.00 0.01 0.03 0.11 0.40 1.01 1.43 1.41 1.25 1.01 0.85 0.76 0.76 0.85 0.77 0.62 0.57 0.55 0.51 0.44 0.46 0.48 0.46 0.41 0.36 0.33 0.31 0.31 0.31 0.33 0.37 0.37 0.35 0.35 0.38", "r²SCAN, half a hole": "0.00 0.00 0.00 0.00 0.00 0.00 0.00 0.01 0.04 0.13 0.33 0.63 0.87 1.18 1.44 1.42 1.21 0.99 0.97 1.07 0.98 0.84 0.78 0.72 0.63 0.60 0.63 0.64 0.59 0.53 0.47 0.41 0.38 0.35 0.37 0.41 0.43 0.40 0.38 0.40 0.44", "LAK, whole hole": "0.00 0.00 0.00 0.00 0.00 0.00 0.00 0.01 0.04 0.14 0.47 1.07 1.38 1.32 1.16 0.95 0.83 0.77 0.77 0.85 0.75 0.60 0.54 0.53 0.47 0.41 0.42 0.45 0.45 0.41 0.36 0.32 0.31 0.30 0.31 0.33 0.37 0.37 0.35 0.34 0.35"}, "peaks_in_eV_(and_Mb)": {"r²SCAN, whole hole": "534.2 (1.45), 537.6 (0.86), 541.5 (0.48)", "r²SCAN, half a hole": "535.2 (1.47), 537.5 (1.07), 541.3 (0.64), 545.9 (0.43)", "LAK, whole hole": "534.1 (1.39), 537.5 (0.85), 541.7 (0.45)"}, "edge_eV": {"r²SCAN, whole hole": 532.81, "r²SCAN, half a hole": 532.84, "LAK, whole hole": 532.73}, "mean_energy_eV": {"r²SCAN, whole hole": 538.48, "r²SCAN, half a hole": 538.88, "LAK, whole hole": 538.45}}, "change_from_the_perfect_film_eV": {"edge": {"r²SCAN, whole hole": 0.33, "r²SCAN, half a hole": 0.34, "LAK, whole hole": 0.27}, "mean energy": {"r²SCAN, whole hole": 0.03, "r²SCAN, half a hole": 0.04, "LAK, whole hole": 0.01}}, "run_times": ["r²SCAN ground state, with core levels and field gradients, in VASP, 2 runs (179 to 180 atoms): 496 to 764 s each on 16 vCPUs (AMD EPYC, Intel Xeon).", "r²SCAN single point with a core hole, and its absorption at that density, in VASP, 2 runs (179 to 180 atoms): 2,449 to 2,672 s each on 16 vCPUs (AMD EPYC).", "r²SCAN single point with half a core hole, and its absorption at that density, in VASP, 2 runs (179 to 180 atoms): 1,465 to 3,900 s each on 16 vCPUs (AMD EPYC).", "LAK single point with a core hole, and its absorption at that density, in VASP, 2 runs (179 to 180 atoms): 1,368 to 2,739 s each on 16 vCPUs (AMD EPYC, Intel Xeon).", "LAK ground state, with core levels and field gradients, in VASP, 2 runs (179 to 180 atoms): 508 to 895 s each on 16 vCPUs (AMD EPYC, Intel Xeon)."]}